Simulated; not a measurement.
{"formula": "BaPt2Al3", "space_group": "C2/m", "property": "relaxed structure and formation energy", "method": {"name": "r²SCAN", "program": "our DFT code", "known_error": "On alloys and other crystals with few anions or none in our tests, it missed measured formation enthalpies by 0.05 eV per atom and volumes by 1.5% on average. Its competing phases and elements may have used any of our builds. Put on one zero, their energies agreed within 0.13 meV per atom in nine of ten, but about one magnetic run in fifty ended in another state."}, "notes": ["The values with spin–orbit coupling rest on a further run, with no atom moved. All the others leave it out. In our tests on six compounds, our DFT code and VASP differed by 0.01 eV per atom on average in the coupling's effect on the formation energy.", "The hull is built from a list of measured and predicted phases of these elements, in the same method. Most of those were relaxed by a learned potential and then loosely by DFT, which in a few left the potential's cell as it was.", "In our tests the cohesive energies of 22 transition metals missed by 0.4 eV per atom on average, and a compound carries its elements' errors in proportion.", "The states at the Fermi level are averaged over about 0.1 eV.", "A label such as Ba1 counts that element's sites, in the structure's order.", "The formation energy is relative to bcc Ba, fcc Pt and fcc Al."], "caution": "Some of these results are doubtful; see the notes after them.", "values": {"formation_energy_eV_per_atom": -0.907, "energy_above_hull_meV_per_atom": 60, "cohesive_energy_eV_per_atom": 4.94, "band_gap_eV": 0.0, "states_at_fermi_level_per_eV_per_atom": 0.38, "unenhanced_sommerfeld_coefficient_mJ_per_K2_per_mol_of_atoms": 0.89, "density_g_per_cm3": 7.93, "volume_Å3_per_atom": 21.25, "magnetic_order": "none", "formation_energy_with_spin_orbit_eV_per_atom": -0.893, "band_gap_with_spin_orbit_eV": 0.0, "states_at_fermi_level_with_spin_orbit_per_eV_per_atom": 0.38, "dimensions_of_bonding": 3, "is_polar": false, "nearest_neighbours_Å": {"Pt–Al": 2.48, "Ba–Pt": 3.36}, "neighbours": {"Ba1": "6 Pt (4 at 3.44 and 2 at 3.56 Å), 10 Al (2 at 3.64, 4 at 3.82 and 4 at 4.12 Å) and 4 Ba (2 at 4.08 and 2 at 4.26 Å)", "Ba2": "6 Pt (2 at 3.36, 2 at 3.40 and 2 at 3.64 Å), 11 Al at 3.55 to 3.90 Å and 1 Ba at 4.08 Å", "Pt1": "6 Al at 2.51 to 2.66 Å and 3 Ba (1 at 3.56 and 2 at 3.64 Å) [1 more Al at 3.27 Å]", "Pt2": "7 Al at 2.49 to 2.72 Å, 1 Pt at 3.02 Å and 2 Ba at 3.40 Å", "Pt3": "4 Al (1 at 2.48, 2 at 2.51 and 1 at 2.52 Å), 1 Pt at 3.02 Å and 4 Ba (2 at 3.36 and 2 at 3.44 Å)", "Al1": "4 Pt (2 at 2.48 and 2 at 2.61 Å) and 4 Al at 2.99 Å", "Al2": "4 Pt (2 at 2.51 and 2 at 2.72 Å), 5 Al (1 at 2.69, 2 at 2.89 and 2 at 2.99 Å) and 2 Ba at 3.64 and 3.66 Å [1 more Pt at 3.27 Å]", "Al3": "4 Pt (1 at 2.50, 2 at 2.64 and 1 at 2.66 Å), 5 Al (1 at 2.69, 2 at 2.96 and 2 at 3.04 Å) and 3 Ba (2 at 3.55 and 1 at 3.72 Å)", "Al4": "3 Pt (1 at 2.52 and 2 at 2.61 Å), 3 Al (1 at 2.64 and 2 at 2.72 Å) and 5 Ba (3 at 3.66 and 2 at 4.12 Å)", "Al5": "4 Pt (1 at 2.49, 2 at 2.51 and 1 at 2.52 Å), 5 Al (1 at 2.64, 2 at 2.89 and 2 at 3.04 Å) and 3 Ba (1 at 3.71 and 2 at 3.82 Å)"}, "lowest_mixture_of_other_formulas": [{"formula": "Pt2Al3", "space_group": "P-3m1", "share_of_atoms": 0.417, "formation_energy_eV_per_atom": -1.083, "structure_is_from": "the Materials Project"}, {"formula": "BaPtAl2", "space_group": "Cmcm", "share_of_atoms": 0.333, "formation_energy_eV_per_atom": -0.858, "structure_is_by_analogy": true}, {"formula": "BaPtAl", "space_group": "P2_13", "share_of_atoms": 0.25, "formation_energy_eV_per_atom": -0.92, "structure_is_by_analogy": true}], "energy_above_that_mixture_meV_per_atom": 60}, "structure": {"cell": {"a": 17.492, "b": 4.261, "c": 10.363, "beta": 98.02}, "sites": [["Ba", "2a", 0, 0, 0], ["Ba", "4i", 0.1429, 0, 0.7206], ["Pt", "4i", 0.1967, 0, 0.1469], ["Pt", "4i", 0.3547, 0, 0.5343], ["Pt", "4i", 0.5038, 0, 0.262], ["Al", "2d", 0, 0.5, 0.5], ["Al", "4i", 0.0681, 0, 0.3478], ["Al", "4i", 0.2227, 0, 0.4056], ["Al", "4i", 0.2981, 0, -0.0036], ["Al", "4i", 0.3571, 0, 0.7751]], "relaxed_in": "r²SCAN", "before_relaxation": {"source": "a guess, made by putting other elements into a known structure and scaling its cell", "space_group": "C2/m", "cell": {"a": 16.941, "b": 4.314, "c": 10.435, "beta": 107.05}, "sites": [["Ba", "2a", 0, 0, 0], ["Ba", "4i", 0.1591, 0, 0.7084], ["Pt", "4i", 0.1953, 0, 0.1309], ["Pt", "4i", 0.3608, 0, 0.5493], ["Pt", "4i", 0.4745, 0, 0.227], ["Al", "2d", 0, 0.5, 0.5], ["Al", "4i", 0.0446, 0, 0.3555], ["Al", "4i", 0.2147, 0, 0.3967], ["Al", "4i", 0.3249, 0, 0.0324], ["Al", "4i", 0.3702, 0, 0.7931]]}}, "notes_on_the_results": {"notes": ["DFT reaches this structure both by itself and after a learned potential has taken the relaxation's first steps. No distortion of lower symmetry was looked for, except any that an order of spins or orbitals brings, so the crystal may be unstable against one.", "The crystal's relaxation moved far from the starting structure.", "Another structure of this formula, one from Alexandria in space group Cmcm, lies 60 meV per atom below the crystal. That structure has a formation energy of −0.967 eV per atom and 20.1 Å³ per atom, and is listed with 12 atoms in its primitive cell. On its own mesh of k-points, that structure's gap is zero in r²SCAN.", "No lower state came from starting with parallel spins."]}, "run_times": {"relaxation_and_ground_state": ["The learned potential PET-MAD, first guess at the structure, which DFT may not use (18 atoms): 11 s on 4 vCPUs (AMD EPYC).", "Our DFT code, r²SCAN single point, 2 runs (18 atoms, 36 k-points, spin-polarised): 42 to 43 s each on 4 vCPUs (Intel Xeon).", "Our DFT code, r²SCAN single point, 4 runs (18 atoms): from 9 s (108 k-points, spin-polarised, light settings) to 27 s (240 k-points) on 16 vCPUs, summing to 58 s.", "Our DFT code, r²SCAN relaxation, 3 runs (18 atoms): from 10 s (60 k-points, 2 steps) to 49 s (108 k-points, 5 steps) on 16 vCPUs (Intel Xeon), summing to 86 s.", "Our DFT code, r²SCAN single point with band energies (18 atoms, 144 k-points, bands at 168 k-points): 26 s on 16 vCPUs (Intel Xeon).", "Our DFT code, r²SCAN single point with density of states (18 atoms, 60 k-points, 480-point k-mesh for the density of states): 14 s on 16 vCPUs (Intel Xeon).", "Our DFT code, r²SCAN+SOC single point with density of states (18 atoms, 60 k-points, 480-point k-mesh for the density of states): 1.8 min on 16 vCPUs (Intel Xeon).", "Together these used 84 vCPU-minutes."]}}